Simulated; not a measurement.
{"formula": "AgCu3Cr4O12", "space_group": "Im-3", "property": "magnetic moments under pressure", "method": {"name": "r²SCAN+U (U = 1 eV on Cr), from cells of slightly less and more volume with the shape and atoms relaxed, at 0 K", "program": "dft", "known_error": "In our tests of r²SCAN on three strongly magnetic metals, the net moment's fall with pressure was within 12% of the measured one in two of them, but three times too small in YFe₂, and in 29 crystals whose d ln m/d ln V was 1 or more, another meta-GGA found no magnetic order in half, and typically differed by a factor of two in the rest."}, "notes": ["The remaining notes are on the crystal's structure and ground state.", "r²SCAN binds monovalent Cu in oxides too weakly against divalent Cu and the metal, by about 0.1 eV for each Cu atom in our test against measurement. So it makes Cu₂O unstable against CuO and Cu, though the real one is stable.", "r²SCAN+U can choose the wrong magnetic order, or give one to a crystal that really has none."], "caution": "The crystal's structure or ground state is in some doubt; see the notes after the results.", "values": {"log_moment_slope_with_log_volume": 0.82, "hydrostatic_bulk_modulus_GPa": 225}, "structure": {"cell": {"a": 7.233}, "sites": [["Ag", "2a", 0, 0, 0], ["Cu", "6b", 0, 0.5, 0.5], ["Cr", "8c", 0.25, 0.25, 0.25], ["O", "24g", 0, 0.1766, 0.3146]], "relaxed_in": "r²SCAN+U (U = 1 eV on Cr)", "starting_structure": "a calculated one from the Alexandria database"}, "ground_state": {"method": "r²SCAN+U", "program": "dft", "energy_above_hull_meV_per_atom": 41, "magnetic_order": "antiferromagnetic", "kind_of_order_is_decided_in_this_method": false}, "notes_on_the_results": {"notes": ["With 2% less and more volume (steps of 0.02 in ln V), and the shape and atoms relaxed, in the same magnetic order, the pressure changes by +4.72 and −4.29 GPa, which is a bulk modulus of 225 GPa.", "The integral of the spin density's size, which is 0.57 μB per atom, changes by −1.62% when squeezed and by +1.67% when stretched, so d ln m/d ln V is 0.82.", "The remaining notes are on the crystal's structure and ground state.", "The magnetic order is undecided, since the states that were compared may fill their orbitals differently.", "In its magnetic order, a distortion strains the crystal by up to 0.9%, which is averaged out in the structure that is given.", "The crystal comes out as a metal with its U, which suits insulators: a U favours moments, and an order of charges or orbitals that would open a gap can be missed."]}, "run_times": {"this_property": ["r²SCAN+U relaxation in a fixed cell, 6 runs (40 atoms, 250 k-points, spin-polarised): from 90 s to 4.5 min (both of those: 3 steps) on 16 vCPUs, summing to 15 min."]}}